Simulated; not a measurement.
{"formula": "NaAgCu2Se2", "space_group": "P-3m1", "property": "orbital make-up of the electronic states", "method": {"name": "r²SCAN, with Löwdin's projections of the states", "program": "our DFT code", "known_error": "In our tests on 61 crystals, our DFT code and VASP agreed within 0.05 eV on a centre and 1 point on a share nine times in ten, but another choice of orbitals often changes a share by 10 to 60% of itself, and typically moves a centre by 0.1 eV, or by 0.3 for an early metal's d and 0.7 for a metal's p."}, "notes": ["Our DFT code projects the states on free atoms' orbitals, made orthogonal by Löwdin's method, and our own script averages over energy, so counts and shares are approximate.", "A shell's centre is the mean energy of the middle 80% of its filled states, over all its element's atoms, and its marks are the means around their 10% and 90% points. Its count includes its share of the bonds, so a formally empty shell has one too.", "Energies are from the Fermi level, and states are counted down to −12 eV, or −17 for Se 4p. A shell may have gaps between its marks, so its centre is a mean and needn't be a level. Weight in a distant band can pull a mark far out, and the centre too.", "Densities of states are of both spins, and are converged to about 5%, except beside narrow peaks and in dips. Those at the Fermi level are averaged over about 0.1 eV, so beside a steep edge they take in its tail.", "The rest of the states lies in shells that aren't named, such as most elements' outer s, or in no orbital, as between the atoms. Most metals' empty p shells aren't projected on, so their neighbours' counts and shares take in part of that weight.", "These states are calculated without spin–orbit coupling, which would split Se 4p.", "The remaining notes are on the crystal's structure and ground state.", "r²SCAN puts Cu's and Ag's filled d levels too high, so such a compound's gap is typically 0.6 to 1.1 eV too narrow, and can close."], "values": {"filled_shells": {"Ag 4d": {"electrons_per_atom": 9.9, "centre_eV": -4.56, "lower_mark_eV": -5.5, "upper_mark_eV": -3.0}, "Cu 3d": {"electrons_per_atom": 9.8, "centre_eV": -2.56, "lower_mark_eV": -4.2, "upper_mark_eV": -1.5}, "Se 4p": {"electrons_per_atom": 5.0, "centre_eV": -3.85, "lower_mark_eV": -6.0, "upper_mark_eV": -1.1}}, "states_at_the_fermi_level_per_eV_per_atom": 0.007, "mean_states_per_eV_per_atom_in_ranges_from_the_fermi_level": {"−1.5 to 0 eV": 0.48, "−0.3 to 0 eV": 0.11, "0 to 0.3 eV": 0.003, "0 to 1.5 eV": 0.072}, "shares_at_the_fermi_level_percent": {"Se 4p": 52, "Cu 3d": 42, "Ag 4d": 3, "the rest": 4}, "states_at_the_fermi_level_per_eV_per_atom_of_its_element": {"Ag 4d": 0.001, "Cu 3d": 0.009, "Se 4p": 0.011}}, "structure": {"cell": {"a": 4.086, "c": 7.81}, "sites": [["Na", "1a", 0, 0, 0], ["Ag", "1b", 0, 0, 0.5], ["Cu", "2d", "1/3", "2/3", 0.3058], ["Se", "2d", "1/3", "2/3", 0.7503]], "relaxed_in": "r²SCAN", "starting_structure": "a calculated one from the Alexandria database"}, "ground_state": {"method": "r²SCAN", "program": "our DFT code", "energy_above_hull_meV_per_atom": 42, "magnetic_order": "none"}, "notes_on_the_results": {"notes": ["Within 1.5 eV of the Fermi level the density of states, per eV and atom and averaged over about 0.1 eV, is highest (1.00) at −1.15 eV. Within 1.5 eV of the Fermi level it is lowest (0.003) at +0.15 eV."]}, "run_times": {"this_property": ["Our DFT code, r²SCAN single point with density of states (6 atoms, 500 k-points, 3,249-point k-mesh for the density of states): 20 s on 16 vCPUs (Intel Xeon)."]}}